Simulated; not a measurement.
{"formula": "La5Al2Bi", "space_group": "I4/mcm", "property": "electric field gradients and quadrupole couplings", "method": {"name": "r²SCAN", "program": "dft", "known_error": "In our tests on 74 crystals, none a known magnet or with a U, 83 quadrupole couplings lay typically 10% from the measured ones, but small ones can be far off, and in four salts with nearly degenerate d orbitals Fe's Mössbauer splittings were mostly 1.6 to 3 times too large."}, "notes": ["The gradients are for atoms at rest. Vzz is the tensor's principal value of largest size. A coupling is the size of eQVzz/h, for the isotope's tabulated quadrupole moment Q (Stone, IAEA, INDC(NDS)-0833, 2021, and for Bi arXiv:2503.19488). A site's number counts its element's sites in the structure's order. The gradients are calculated with harder PAW data than usual, which can change the gradients at elements other than Bi by about a tenth.", "Spin–orbit coupling is left out, which can move the gradients at and beside Bi. In our tests it moved some heavy elements' by next to nothing, and Bi's in Bi₂Se₃ by over half.", "The gradients are those of the magnetic state, whose order, uneven filling of the orbitals or slight distortion can give a site a gradient or an asymmetry that the structure's symmetry forbids. Where it makes a site's atoms differ, the largest is given. An NQR line leaves out the hyperfine field of that order, which would split it.", "The remaining notes are on the crystal's structure and ground state.", "r²SCAN can give a metal moments that are too large, or that the real one lacks, and can choose the wrong order."], "caution": "Some of these results are doubtful; see the notes after them.", "values": {"sites": {"La1": {"Vzz_1e21_V_per_m2": 11.1, "asymmetry": 0.0, "isotope": "139La", "quadrupole_coupling_size_MHz": 55.0, "highest_NQR_line_MHz": 11.8}, "La2": {"Vzz_1e21_V_per_m2": 8.09, "asymmetry": 0.21, "isotope": "139La", "quadrupole_coupling_size_MHz": 40.3, "highest_NQR_line_MHz": 8.6}, "Al": {"Vzz_1e21_V_per_m2": 0.73, "asymmetry": 0.65, "isotope": "27Al", "quadrupole_coupling_size_MHz": 2.6, "highest_NQR_line_MHz": 0.727}, "Bi": {"Vzz_1e21_V_per_m2": -0.72, "asymmetry": 0.0, "Vzz_axis": "along c (towards a neighbouring La)", "isotope": "209Bi", "quadrupole_coupling_size_MHz": 7.36, "highest_NQR_line_MHz": 1.23}}}, "structure": {"cell": {"a": 8.491, "c": 14.35}, "sites": [["La", "4c", 0, 0, 0], ["La", "16l", 0.1709, 0.6709, 0.1464], ["Al", "8h", 0.383, 0.883, 0], ["Bi", "4a", 0, 0, 0.25]], "relaxed_in": "r²SCAN", "starting_structure": "a calculated one from the Alexandria database"}, "ground_state": {"method": "r²SCAN", "program": "dft", "energy_above_hull_meV_per_atom": 23, "magnetic_order": "ferromagnetic"}, "notes_on_the_results": {"notes": ["By Löwdin's projections, Bi's p orbital along the axis of Vzz holds 1.26 electrons, and the two across it 1.24 each on average. These counts move charge from anions to cations, so they compare only between sites with like neighbours, and to about 0.03 electron. In our tests an imbalance of under 0.2 electron followed the gradient poorly.", "At La1, La2 and Al, a coarser mesh of k-points may change the gradient by up to a quarter, or by 0.04 × 10²¹ V/m² where it is small."]}, "run_times": {"this_property": ["r²SCAN single point with electric field gradients, 2 runs (16 atoms, spin-polarised, 800 eV cutoff): 2.6 min (200 k-points) and 4.8 min (432 k-points) on 16 vCPUs (AMD EPYC).", "r²SCAN single point (16 atoms, 200 k-points, spin-polarised): 81 s on 16 vCPUs (AMD EPYC).", "Together these used 2.3 vCPU-hours."]}}